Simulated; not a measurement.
{"material": "Au(111) on Mo-ended MoC(0001) (tungsten carbide structure)", "family": "metal films on conducting carbides and nitrides", "design": {"metal": "Au(111)", "substrate": "MoC(0001):Mo"}, "interface": "Au(111) on Mo-ended MoC(0001) (tungsten carbide structure)", "metal_structure": "fcc", "model": "A clean film on a clean face, at 0 K. It is strained to a common cell with at least six of its atoms to a layer, and never to a smaller one or a multiple of that, even where the two lattices match, so it usually meets the face at many different sites. The work of adhesion is the work to part them, or twice the metal's surface energy if that is less. The contact angle follows from it by the Young–Dupré equation.", "method": "r²SCAN+rVV10 with PAW at 450 eV, in the DFT code. The learned potential PET-MAD searched for the face's reconstruction and the film's placing, and DFT relaxed the lowest that it found, with the ceramic's lower half held and the film's outer layers rigid. There is no dipole correction. Each material's crystal and surface energy, and an insulator's band edges, were calculated once beforehand, and aren't among this design's timed runs.", "check_against_measurements": {"summary": "The work of adhesion was compared with published wetting, mostly read at second hand (Samsonov 1980, Xiao 1996, Nicholas 1998, Frage 2002, and others). Nearly all is of liquid drops, whose works were divided by 0.78, the median ratio of the liquids' measured tensions to the calculated surface energies. Only six pairs on these crystals were scored, too few for a verdict. Changes between Ag, Cu, Co and Ni on TiN were 0.89 J/m² off, against 1.68 for predicting none. The one change of substrate was 2.7 J/m² off, against a single doubtful angle for Co on ZrN, so the least change is supported only for a change of metal. On TiN and TiC, Ag, Cu, Co and Sn came out 0.5 to 1.2 J/m² too high. Pairs that reacted in the laboratory or were disputed were left out, though some are allowed here, such as Co on TiC. The angle was not scored, and the height is unchecked. Those six are all on the rock salt structure. Two that were found later, Cu on Mo₂C and Ag on Ti₂SnC, were missed by 0.1 and 0.2 J/m². The second was calculated to wet fully, so its value is just twice silver's surface energy. The other structures are unchecked, as are films of Sb, Bi and compounds.", "properties": {"work of adhesion": {"bar": "missed, with an error in a change of 1.30 J/m² where at most 0.45 was allowed, on 4 independent changes where 8 were needed", "least_change_taken_as_resolved": "1.5 J/m²"}}}, "warnings": ["This face's ending names its highest atoms, or an ionic crystal's highest cation, which needn't make up its whole outer plane."], "caution": "Some of these results are doubtful; see the notes after them.", "work_of_adhesion_J_per_m2": 2.45, "work_to_part_J_per_m2": 4.06, "work_to_part_before_sides_relax_J_per_m2": 4.25, "work_to_part_by_PET_MAD_J_per_m2": 3.21, "given_back_as_sides_relax_J_per_m2": {"film": 0.19, "ceramic": 0.01}, "contact_angle_degrees": 0, "metal_surface_energy_J_per_m2": 1.22, "ceramic_surface_energy_mean_of_both_faces_J_per_m2": 5.04, "first_layer_above_highest_ceramic_atom_angstrom": 2.25, "first_layer_to_nearest_ceramic_atom": {"Au–Mo": {"least_angstrom": 2.78, "mean_angstrom": 2.8, "film_atoms": 7, "film_atoms_near_the_least": 7, "near_means_within_angstrom": 0.35}, "Au–C": {"least_angstrom": 3.55, "mean_angstrom": 3.59, "film_atoms": 7, "film_atoms_near_the_least": 7, "near_means_within_angstrom": 0.35}}, "in_the_top_angstrom_of_a_cell_of_the_bare_face": "1 Mo", "area_angstrom2": 51.2, "film_principal_strains": [0.0023, 0.0023], "angle_as_laid_between_film_shortest_in_plane_bond_and_face_shortest_repeat_degrees": 21.8, "k_mesh": [4, 4, 1], "crystals": ["MoC is indexed in P-6m2, with a = 2.906 Å, c = 2.815 Å, as DFT relaxed it. It started from the Materials Project's entry mp-2305, which PET-MAD relaxed first."], "structure_relaxed_by_PET_MAD": {"cell_angstrom": [[-7.265, 2.517, 0.0], [-5.812, -5.033, 0.0], [0.0, 0.0, 27.353]], "elements": ["Mo", "Mo", "Mo", "Mo", "Mo", "Mo", "Mo", "C", "C", "C", "C", "C", "C", "C", "Mo", "Mo", "Mo", "Mo", "Mo", "Mo", "Mo", "C", "C", "C", "C", "C", "C", "C", "Mo", "Mo", "Mo", "Mo", "Mo", "Mo", "Mo", "C", "C", "C", "C", "C", "C", "C", "Au", "Au", "Au", "Au", "Au", "Au", "Au", "Au", "Au", "Au", "Au", "Au", "Au", "Au", "Au", "Au", "Au", "Au", "Au", "Au", "Au", "Au", "Au", "Au", "Au", "Au", "Au", "Au"], "positions_angstrom": [[-10.171, -2.513, 12.202], [-8.714, -0.007, 12.204], [-7.256, -2.515, 12.199], [-5.817, -0.005, 12.203], [-4.36, -2.524, 12.203], [-2.902, -0.006, 12.196], [-7.255, 2.512, 12.203], [-4.36, 0.84, 10.851], [-8.715, -1.68, 10.85], [-7.26, -4.198, 10.85], [-5.808, -1.678, 10.849], [-11.622, -1.679, 10.848], [-2.907, -1.684, 10.85], [-7.266, 0.838, 10.851], [-10.171, -2.516, 9.418], [-8.718, 0.0, 9.418], [-7.264, -2.517, 9.417], [-5.812, 0.001, 9.418], [-4.359, -2.516, 9.417], [-2.906, 0.0, 9.418], [0.0, 0.0, 9.417], [-4.359, 0.839, 8.069], [-8.718, -1.678, 8.069], [-7.265, -4.194, 8.069], [-5.812, -1.678, 8.069], [-11.624, -1.678, 8.069], [-2.906, -1.678, 8.069], [-7.265, 0.839, 8.069], [-10.171, -2.516, 6.581], [-8.718, 0.001, 6.581], [-7.265, -2.516, 6.581], [-5.812, 0.001, 6.581], [-4.359, -2.516, 6.581], [-2.906, 0.001, 6.581], [-5.812, -5.032, 6.581], [-4.358, 0.84, 5.5], [-8.717, -1.677, 5.5], [-7.264, -4.193, 5.5], [-5.811, -1.677, 5.5], [-11.623, -1.677, 5.5], [-2.905, -1.677, 5.5], [-7.264, 0.84, 5.5], [-11.61, -1.68, 14.528], [-14.517, -1.695, 14.444], [-15.997, -4.209, 14.467], [-18.88, -4.193, 14.498], [-17.434, -1.668, 14.439], [-13.09, -4.198, 14.501], [-14.505, -6.726, 14.481], [-9.785, -1.858, 17.025], [-12.465, -2.927, 17.003], [-15.128, -3.991, 17.048], [-17.84, -5.084, 16.995], [-14.757, -1.101, 17.073], [-17.454, -2.236, 17.08], [-12.895, -5.808, 16.955], [-8.097, -2.092, 19.486], [-10.795, -3.171, 19.486], [-13.494, -4.249, 19.486], [-16.192, -5.328, 19.486], [-13.078, -1.373, 19.486], [-15.777, -2.452, 19.486], [-18.475, -3.53, 19.486], [-11.418, -1.613, 21.853], [-14.116, -2.692, 21.853], [-16.814, -3.77, 21.853], [-19.513, -4.849, 21.853], [-16.399, -0.894, 21.853], [-11.833, -4.489, 21.853], [-14.531, -5.568, 21.853]]}, "structure_relaxed_by_DFT": {"cell_angstrom": [[-7.265, 2.517, 0.0], [-5.812, -5.033, 0.0], [0.0, 0.0, 27.353]], "elements": ["Mo", "Mo", "Mo", "Mo", "Mo", "Mo", "Mo", "C", "C", "C", "C", "C", "C", "C", "Mo", "Mo", "Mo", "Mo", "Mo", "Mo", "Mo", "C", "C", "C", "C", "C", "C", "C", "Mo", "Mo", "Mo", "Mo", "Mo", "Mo", "Mo", "C", "C", "C", "C", "C", "C", "C", "Au", "Au", "Au", "Au", "Au", "Au", "Au", "Au", "Au", "Au", "Au", "Au", "Au", "Au", "Au", "Au", "Au", "Au", "Au", "Au", "Au", "Au", "Au", "Au", "Au", "Au", "Au", "Au"], "positions_angstrom": [[-10.172, -2.506, 12.225], [-8.715, -0.001, 12.229], [-7.258, -2.513, 12.224], [-5.82, 0.001, 12.227], [-4.362, -2.522, 12.226], [-2.905, -0.003, 12.219], [-7.254, 2.515, 12.227], [-4.36, 0.841, 10.894], [-8.716, -1.677, 10.892], [-7.263, -4.196, 10.893], [-5.812, -1.676, 10.891], [-11.623, -1.678, 10.887], [-2.907, -1.678, 10.892], [-7.266, 0.839, 10.892], [-10.171, -2.517, 9.429], [-8.718, -0.0, 9.43], [-7.265, -2.517, 9.43], [-5.812, 0.0, 9.43], [-4.359, -2.517, 9.429], [-2.906, -0.0, 9.43], [-0.0, -0.001, 9.43], [-4.359, 0.839, 8.069], [-8.718, -1.678, 8.069], [-7.265, -4.194, 8.069], [-5.812, -1.678, 8.069], [-11.624, -1.678, 8.069], [-2.906, -1.678, 8.069], [-7.265, 0.839, 8.069], [-10.171, -2.516, 6.581], [-8.718, 0.001, 6.581], [-7.265, -2.516, 6.581], [-5.812, 0.001, 6.581], [-4.359, -2.516, 6.581], [-2.906, 0.001, 6.581], [-5.812, -5.032, 6.581], [-4.358, 0.84, 5.5], [-8.717, -1.677, 5.5], [-7.264, -4.193, 5.5], [-5.811, -1.677, 5.5], [-11.623, -1.677, 5.5], [-2.905, -1.677, 5.5], [-7.264, 0.84, 5.5], [-11.608, -1.674, 14.531], [-14.521, -1.698, 14.449], [-16.002, -4.198, 14.469], [-18.882, -4.189, 14.495], [-17.429, -1.661, 14.441], [-13.086, -4.189, 14.508], [-14.502, -6.721, 14.486], [-9.799, -1.855, 16.998], [-12.466, -2.918, 16.974], [-15.119, -3.974, 17.024], [-17.838, -5.072, 16.96], [-14.765, -1.088, 17.056], [-17.455, -2.238, 17.063], [-12.903, -5.806, 16.911], [-8.101, -2.103, 19.38], [-10.8, -3.182, 19.38], [-13.498, -4.26, 19.38], [-16.196, -5.339, 19.38], [-13.083, -1.384, 19.38], [-15.781, -2.463, 19.38], [-18.48, -3.541, 19.38], [-11.422, -1.624, 21.748], [-14.121, -2.702, 21.748], [-16.819, -3.781, 21.748], [-19.517, -4.859, 21.748], [-16.404, -0.905, 21.748], [-11.837, -4.5, 21.748], [-14.536, -5.578, 21.748]]}, "work_of_adhesion_is_capped": "The calculated work to part is larger than the metal's own work of cohesion, so the work of adhesion is the latter. The work to part is the interface's, and a margin of under about 0.1 J/m² doesn't settle which would break first.", "notes_on_the_results": {"warnings": ["The first layer's atoms have moved sideways against one another by 1.0 Å in rms, so that layer has turned or rearranged under the rest of the film, and the results are for that structure. In PET-MAD this placing takes 3.21 J/m² to part, against a median of 2.75 for all 16.", "Relaxed from where they part, the two sides would give 4.23 J/m². The work to part is less, since a side lies lower when it's relaxed as it was first made."]}, "run_times": ["search of a film's placings with PET-MAD (70 atoms): 68 s on 16 vCPUs (AMD EPYC).", "r²SCAN+rVV10 relaxation of a slab, 5 runs (28 to 70 atoms): 53 to 151 s each on 16 vCPUs (AMD EPYC, Intel Xeon)."]}